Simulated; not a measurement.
{"property": "adsorption energy", "adsorbate": "pyridine", "adsorbate_name": "pyridine", "adsorbate_formula": "C5H5N", "surface": "bare hexagonal La₂O₃(0001)", "series": ["Adsorption of pyridine on bare oxides, changing the oxide", "Adsorption of pyridine on hexagonal La₂O₃(0001), changing how the surface is ended"], "definition": "The energy of the slab with one adsorbate, less those of the relaxed clean slab and the free adsorbate, so that a negative one means binding. It has no zero-point, thermal or spin–orbit term.", "method": "Plane-wave PAW DFT, with a dipole correction and Gaussian smearing of 0.01 eV, extrapolated to none. r²SCAN+rVV10 relaxed the slabs at a cutoff of 570 eV with the Γ point. rev-vdW-DF2, RPBE-D3, HSE06-D3 and ωB97M-V are self-consistent single points on those structures, at 510 eV (570 for ωB97M-V). D3 is the dftd3 library's, with zero damping for RPBE and Becke–Johnson damping for HSE06. The free adsorbate is in a box, at Γ, relaxed from a conformer that the learned potential OrbMol chose. The DFT code's cutoffs are the middle of a smooth edge, and its single points have its search for lower electronic states. The slab's runs have no spin, and that with the adsorbate was tested for a magnetic state.", "slab": "The slab was cut from the bulk crystal, with 2 layers of five planes, of which the lowest is held. Its back is bare and relaxed. Its cell has 54 O and 36 La, and one adsorbate on one side, which is 0.83 per nm².", "search": "The learned potential PET-MAD with D3 and another learned potential proposed poses from 240 starts and 64 further moves. DFT took a few steps in 10 trials, and went on to relax 4. The search was for the whole molecule, and didn't look for its reactions, whose products may lie much lower. Starts were put in contact, so a barrier may lie between the gas and a structure here.", "known_errors": "Against 25 measured energies of small molecules on bare MgO, TiO₂ and ZnO, r²SCAN+rVV10 passed our check. It missed them by 0.12 eV on average (20% of their mean), always binding too strongly, and changes between like cases by 0.08 eV (23%). The other methods' errors in the energies were 9% in rev-vdW-DF2, 17% in RPBE-D3, 24% in HSE06-D3 and 19% in ωB97M-V. In 76 adsorptions of molecules on silicon and, less often, its oxide and nitride, mostly weak ones, the mean differences from our values corrected to CCSD(T) were 8% (0.05 eV) for r²SCAN+rVV10, 10% for rev-vdW-DF2, 12% for ωB97M-V, 15% for RPBE-D3 and 17% for HSE06-D3. In 70 random cases, two searches that were at least as thorough as this one differed by over 0.05 eV in five (by up to 1.2 eV, or about 50%), and in a sixth only one of them found a minimum with the molecule whole. So a lower structure is missed in a few per cent or more. In 25 cases, 1.3 to 2 times the area moved the energy by 0.02 eV on average (1%), and 0.19 at most. In 27 cases on nine crystalline faces, a slab half as thick again moved it by 0.01 eV on average (1%) and 0.08 at most, but on rutile TiO₂(110) the thickness moved it by up to 0.3 eV (12%).", "adsorption_energy_eV": {"r²SCAN+rVV10": -0.85, "rev-vdW-DF2": -0.69, "RPBE-D3": -0.59, "HSE06-D3": -0.96, "ωB97M-V": -0.88}, "agreement": "The 5 functionals agree on the sign. They span 0.37 eV, or 44% of r²SCAN+rVV10's value.", "log10_of_the_desorption_rate_per_s": {"about": "Only an estimate, which takes the binding energy for the barrier. Its prefactor of 1e16 per second is assumed, and could be off by two or three powers of ten. Each 0.1 eV of error in the energy is about another, and r²SCAN+rVV10 mostly binds too strongly, so the true rate is probably higher, and may lie outside the range. A reaction may come first.", "150 °C": {"r²SCAN+rVV10": 6, "range_over_the_functionals": [5, 9]}, "300 °C": {"r²SCAN+rVV10": 9, "range_over_the_functionals": [8, 11]}}, "in_r²SCAN+rVV10": {"geometry": {"about": "A bond here is a distance within 0.4 Å of the sum of two covalent radii, or 0.3 Å with H.", "binding": "Its N is bonded to 1 La of the surface.", "bonds_to_the_surface": {"adsorbate N (which had bonds to 2 C) to surface La (which had bonds to 6 O)": {"ang": [2.85], "bond_index_ICOBI": [0.2]}}, "height_of_its_lowest_N_over_the_outermost_O_ang": 2.12, "angles_free_and_adsorbed_deg": {"at its bonded N": [[117.1], [117.6]]}, "largest_move_in_the_slab_but_for_H_ang": {"O": 0.58}, "shortest_distance_to_its_periodic_images_ang": 7.49}, "parts_of_the_energy_eV": {"straining_the_slab": 0.21, "straining_the_adsorbate": 0.0, "joining_the_two_in_those_shapes": -1.06}, "rVV10's_term_within_the_whole_eV": -0.4, "bader_charges_e": {"net_on_the_adsorbate's_atoms": 0.01, "at_its_closest_bonds_before_and_after": {"adsorbate N (which had bonds to 2 C)": [-1.24, -1.28], "surface La (which had bonds to 6 O)": [2.09, 2.08]}}, "dipole_of_the_free_adsorbate_debye": 2.27, "shift_of_the_vacuum_level_on_adsorption_eV": -0.46, "other_relaxed_structures": [{"binding": "Its N is bonded to 1 La of the surface.", "closest_bonds": ["adsorbate N (which had bonds to 2 C) to surface La (which had bonds to 6 O), 2.72 Å"], "energy_from_the_same_zero_eV": -0.79}, {"binding": "Its C is near enough to the surface's La for a long or partial bond.", "closest_bonds": ["adsorbate C (which had bonds to 2 C and 1 H) to surface La (which had bonds to 6 O), 3.30 Å"], "energy_from_the_same_zero_eV": -0.62}], "structure": {"about": "In Å, from the slab's nearest atom, with z along the outward normal.", "cell_ang": [[11.786, 0.0, 0.0], [-5.893, 10.207, 0.0], [0.0, 0.0, 31.0]], "adsorbate": ["C 3.18 1.98 3.22", "C 3.23 0.60 3.11", "C 2.05 -0.09 2.82", "N 0.87 0.51 2.66", "C 0.83 1.84 2.81", "C 1.95 2.62 3.09", "H 4.08 2.55 3.41", "H 4.16 0.06 3.22", "H 2.06 -1.17 2.70", "H -0.15 2.30 2.67", "H 1.85 3.69 3.19"], "nearest_atoms_of_the_slab": ["La 0.00 0.00 0.00", "O -1.91 1.19 0.62", "O 2.05 1.19 -0.02", "O 4.01 -2.21 0.65", "O 0.09 4.59 0.65", "O 0.08 -2.25 0.62", "La 2.04 3.53 -0.10", "La 4.08 0.01 -0.10", "O 5.96 1.17 0.65", "La -1.88 3.45 -0.04", "O 3.99 4.58 0.65", "La 2.05 -3.35 -0.04"]}}, "orbital_levels_from_the_vacuum_eV": {"about": "A thin slab's edges differ from a thick crystal's, and may be those of either face. An empty level within 1.2 eV of the vacuum is left out.", "r²SCAN+rVV10": {"clean_slab_over_the_whole_zone": {"highest_filled": -5.74, "lowest_empty": -1.34}, "free_adsorbate": {"highest_filled": -6.22, "lowest_empty": -1.66}, "clean_slab_on_the_mesh": {"highest_filled": -5.81, "lowest_empty": -1.34}, "with_the_adsorbate_on_the_mesh": {"highest_filled": -5.29, "lowest_empty": -2.42, "shares_of_those_on_the_adsorbate": [0.01, 0.92]}}, "HSE06": {"clean_slab_over_the_whole_zone": {"highest_filled": -6.36}, "free_adsorbate": {"highest_filled": -7.09, "lowest_empty": -1.31}, "clean_slab_on_the_mesh": {"highest_filled": -6.44}, "with_the_adsorbate_on_the_mesh": {"highest_filled": -5.92, "lowest_empty": -2.02, "shares_of_those_on_the_adsorbate": [0.0, 0.92]}}}, "runs_below": "They are those on the slab with its adsorbate, and any that ran out of memory. The references' had like inputs, and are left out with their warnings. The first steps were stopped after six on purpose, which the DFT code can call a failure.", "run_times": ["relaxations with a learned potential, and not DFT (101 atoms): 38 s on one shared H100.", "search for poses with the learned potential PET-MAD-S 1.6.0 and D3 (101 atoms): 1,015 s on 16 vCPUs (Intel Xeon).", "r²SCAN+rVV10 first steps from several poses in the DFT code, 3 runs (101 atoms): 265 to 410 s each on 8 vCPUs (AMD EPYC).", "r²SCAN+rVV10 relaxation, 4 runs (101 atoms): 41 to 315 s each on 8 vCPUs (AMD EPYC).", "r²SCAN+rVV10 single point, 3 runs (101 atoms): 271 to 319 s each on 8 vCPUs (AMD EPYC).", "rev-vdW-DF2 and RPBE single points (101 atoms): 68 s on 8 vCPUs (AMD EPYC).", "HSE06 single point (101 atoms): 18 s on one H200.", "ωB97M-V single point (101 atoms): 30 s on one H200."]}